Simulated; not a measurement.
{"formula": "SrSnTe2", "space_group": "P4/mmm", "property": "effective masses", "method": {"name": "r²SCAN+rVV10 without spin–orbit coupling or phonons, as the bare bands' conductivity masses, averaged over each edge's carriers at 300 K", "program": "The DFT code and BoltzTraP2 26.3.1", "known_error": "In our tests against HSE06 with spin–orbit coupling, r²SCAN's mean masses were 8% off for the electrons of 12 semiconductors and 13% off for the holes of nine, which were mostly too light."}, "notes": ["A carrier's mass is the harmonic mean over directions.", "The distance to the next band is the least at one k-point, among the states within 0.1 eV of the edge.", "Spin–orbit coupling on its heavy atoms can change the masses markedly.", "The remaining notes are on the crystal's structure and ground state.", "The ground state's two gaps alone don't show whether spin–orbit coupling has inverted the bands.", "Without spin–orbit coupling, a narrow gap in r²SCAN+rVV10 of a compound of Sb, Te, Hg or Tl can be too wide as well as too narrow.", "With spin–orbit coupling a gap in r²SCAN+rVV10 is usually too narrow, unless the bands are inverted, so it needn't be nearer the real one than the gap without."], "structure": {"cell": {"a": 4.605, "c": 6.525}, "sites": [["Sr", "1a", 0, 0, 0], ["Sn", "1d", 0.5, 0.5, 0.5], ["Te", "1b", 0, 0, 0.5], ["Te", "1c", 0.5, 0.5, 0]], "relaxed_in": "r²SCAN+rVV10", "starting_structure": "a calculated one from the Open Quantum Materials Database"}, "values": {"electron_mass_mₑ": 0.17, "electron_masses_by_direction_mₑ": {"in the ab plane": 0.14, "along c": 0.32}, "electron_density_of_states_mass_mₑ": 0.37, "effective_density_of_conduction_states_at_300_K_per_cm3": 5.7e+18, "conduction_bottom_at": "R", "distance_to_the_next_conduction_band_eV": 0.0, "hole_mass_mₑ": 0.087, "hole_masses_by_direction_mₑ": {"in the ab plane": 0.079, "along c": 0.11}, "hole_density_of_states_mass_mₑ": 0.13, "effective_density_of_valence_states_at_300_K_per_cm3": 1.2e+18, "valence_top_at": "R", "distance_to_the_next_valence_band_eV": 1.34}, "ground_state": {"method": "r²SCAN+rVV10", "program": "dft", "energy_above_hull_meV_per_atom": 32, "magnetic_order": "none"}, "run_times": {"this_property": ["r²SCAN+rVV10 single point with band energies, 4 runs (4 atoms, 150 k-points): from 8 s (bands at 50 k-points) to 13 s (bands at 258 k-points) on 4 vCPUs (AMD EPYC), summing to 44 s.", "r²SCAN+rVV10 single point with band energies, 2 runs (4 atoms, 150 k-points, bands at 320 k-points): 7 to 8 s each on 16 vCPUs (AMD EPYC).", "BoltzTraP2, band interpolation and Boltzmann transport (4 atoms, 4 bands, 700 irreducible k-points): 34 s on 4 vCPUs (Intel Xeon).", "Together these used 9.2 vCPU-minutes."]}}